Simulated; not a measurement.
{"formula": "InU3O10", "space_group": "P-1", "property": "relaxed structure and formation energy", "method": {"name": "r²SCAN+U (U = 1 eV on uranium)", "program": "dft", "known_error": "On oxides and halides of Ce and uranium in our tests, it missed measured formation enthalpies by 0.04 eV per atom on average."}, "notes": ["A learned potential took the relaxation's first steps, and DFT finished it. No distortion of lower symmetry was looked for, except any that an order of spins or orbitals brings, so the crystal may be unstable against one.", "The values with spin–orbit coupling rest on a further run, with no atom moved and the spins started along c. All the others leave it out.", "The hull is built from a list of measured and predicted phases of these elements, in the same method. Most of those were relaxed by a learned potential and then loosely by DFT, which in a few left the potential's cell as it was.", "The energies of the metals with a U, and of O₂, F₂ and Cl₂, each have a shift that is fitted to measured formation enthalpies.", "A label such as U1 counts that element's sites, in the structure's order.", "Our list of phases has no other structure of this formula, so none was compared.", "The moments on uranium are the spins alone, without the orbital moment, which opposes the spin and is usually as large or larger. The real moments on uranium, and their order, may be quite different, or they may vanish.", "Uranium has no stable isotope, so this crystal is radioactive.", "Its gap is called direct or indirect in the zone of the magnetic cell, which is twice as large as the crystal's primitive cell and folds its bands.", "The formation energy isn't corrected for spin–orbit coupling.", "In our tests on UO₂, CeO₂ and CeF₃, the gap in r²SCAN+U was about 1 to 3 eV too narrow (against the measured gaps in Chen and Kaltsoyannis, J. Phys. Chem. C 126, 11426, 2022; Lukens et al., Chemical Science, 2023; and Itoh et al., Journal of Luminescence, 2009).", "With spin–orbit coupling a gap in r²SCAN+U is usually too narrow, so it needn't be nearer the real one than the gap without.", "r²SCAN+U can choose the wrong magnetic order, or give one to a crystal that really has none."], "caution": "Some of these results are doubtful; see the notes after them.", "values": {"formation_energy_eV_per_atom": -3.026, "energy_above_hull_meV_per_atom": 0, "band_gap_eV": 1.36, "gap_is_direct": true, "least_direct_gap_eV": 1.36, "density_g_per_cm3": 7.66, "volume_Å3_per_atom": 15.31, "magnetic_order": "antiferromagnetic", "kind_of_order_is_decided_in_this_method": false, "net_moment_μB_per_formula_unit": 0.0, "band_gap_with_spin_orbit_eV": 1.04, "dimensions_of_bonding": 3, "is_polar": false, "nearest_neighbours_Å": {"U–O": 1.85, "In–O": 2.07}, "neighbours": {"In": "6 O (2 at 2.07, 2 at 2.13 and 2 at 2.25 Å) [InO₆ octahedron, angles 79 to 101°]", "U1": "6 O (2 at 2.04, 2 at 2.09 and 2 at 2.33 Å) [UO₆ octahedron, uneven bonds, angles 79 to 101°]", "U2": "7 O (2 at 1.85 to 1.87 and 5 at 2.13 to 2.57 Å, the nearest two 177° apart) [distorted UO₇ pentagonal bipyramid]", "O1 and O4": "2 U (1 at 2.04 to 2.13 and 1 at 2.40 to 2.41 Å) and 1 In at 2.07 to 2.13 Å", "O2": "2 U at 1.87 and 2.33 Å (172° apart)", "O3": "1 U at 1.85 Å and 1 In at 2.25 Å", "O5": "3 U (1 at 2.09, 1 at 2.27 and 1 at 2.57 Å, the nearest two 142° apart)"}, "shortest_distances_of_other_pairs_Å": {"In–U": 3.63, "U–U": 3.69}, "lowest_mixture_of_other_formulas": [{"formula": "UO3", "space_group": "I4/mmm", "share_of_atoms": 0.429, "formation_energy_eV_per_atom": -3.15, "structure_is_from": "our own calculations"}, {"formula": "U3O8", "space_group": "Cmcm", "share_of_atoms": 0.393, "formation_energy_eV_per_atom": -3.374}, {"formula": "In2O3", "space_group": "Ia-3", "share_of_atoms": 0.179, "formation_energy_eV_per_atom": -1.94, "structure_is_from": "the Materials Project"}], "energy_above_that_mixture_meV_per_atom": -4}, "structure": {"cell": {"a": 5.646, "b": 5.654, "c": 7.712, "alpha": 70.74, "beta": 70.46, "gamma": 72.93}, "sites": [["In", "1a", 0, 0, 0], ["U", "1b", 0, 0, 0.5], ["U", "2i", 0.4693, 0.5419, 0.2381], ["O", "2i", 0.1085, 0.8962, 0.2509], ["O", "2i", 0.2378, 0.3208, 0.3537], ["O", "2i", 0.3024, 0.2393, 0.8621], ["O", "2i", 0.3089, 0.6813, 0.9599], ["O", "2i", 0.3171, 0.7041, 0.5399]], "relaxed_in": "r²SCAN+U (U = 1 eV on uranium)", "before_relaxation": {"source": "a guess, made by putting other elements into another crystal's structure, and relaxing or resizing it with learned potentials", "space_group": "P-1", "cell": {"a": 5.618, "b": 5.639, "c": 7.697, "alpha": 70.81, "beta": 70.44, "gamma": 72.92}, "sites": [["In", "1a", 0, 0, 0], ["U", "1b", 0, 0, 0.5], ["U", "2i", 0.4692, 0.5397, 0.2393], ["O", "2i", 0.1102, 0.8919, 0.2529], ["O", "2i", 0.2327, 0.3172, 0.3539], ["O", "2i", 0.298, 0.2399, 0.8643], ["O", "2i", 0.3117, 0.6818, 0.9582], ["O", "2i", 0.3217, 0.7034, 0.5387]]}}, "notes_on_the_results": {"notes": ["The lowest orders that were compared lie within 1 meV per magnetic atom of each other, so in this method the crystal would order only below about 10 K, if at all, unless other pairs of spins couple more strongly.", "Through its 6 O, In shares edges with 2 U, and corners with 6 U. Through its 6 O, U1 shares edges with 2 U, and corners with 2 In and 4 U (U–O–U 142 to 172°). Through its 7 O, U2 shares edges with 1 In and 3 U, and corners with 2 In and 2 U.", "The formation energy is relative to tetragonal In, uranium's fitted energy and O₂'s fitted energy.", "The relaxed crystal is itself among the listed phases, one built by analogy with a form of NiU₃O₁₀.", "The magnetic order is undecided, since the lowest states are too close to rank with confidence.", "Occupations of the f shells' natural orbitals, out of 1 for each spin, with U = 1 eV on uranium: U1, majority 0.99, 0.30, 0.26, 0.14, 0.11, 0.08, 0.04 and minority 0.23, 0.19, 0.12, 0.10, 0.07, 0.04, 0.00; U2, 0.47, 0.23, 0.22, 0.16, 0.09, 0.08, 0.02 in both spins. These 5f orbitals are found without spin–orbit coupling, which would mix them, so the real states are combinations of them.", "The electrons with a U may settle in several states, and this is the lowest that a search found in this cell."]}, "run_times": {"relaxation_and_ground_state": ["The learned potential PET-OMat, first guess at the structure, which DFT may not use (14 atoms): 13 s on 4 vCPUs (AMD EPYC).", "r²SCAN+U single point, 6 runs (14 atoms, 48 k-points): from 51 s (light settings) to 2.1 min (spin-polarised) on 4 vCPUs (Intel Xeon), summing to 7.8 min.", "r²SCAN+U single point, 13 runs (spin-polarised): from 9 s (14 atoms, 60 k-points, light settings) to 1.7 min (28 atoms, 96 k-points) on 16 vCPUs, summing to 11 min.", "r²SCAN+U search for the lowest filling of the orbitals, 2 runs (spin-polarised, light settings): 47 s (14 atoms, 18 k-points) and 47 s (28 atoms, 6 k-points) on 4 vCPUs (Intel Xeon).", "r²SCAN+U relaxation (14 atoms, 100 k-points, spin-polarised, 11 steps): 2.8 min on 16 vCPUs (AMD EPYC).", "r²SCAN+U single point with band energies, 3 runs (28 atoms, spin-polarised): from 30 s (16 k-points, bands at 12 k-points) to 6.4 min (96 k-points, bands at 113 k-points) on 16 vCPUs, summing to 11 min.", "r²SCAN+U+SOC single point with band energies (28 atoms, 16 k-points, bands at 12 k-points): 7.3 min on 16 vCPUs (Intel Xeon).", "r²SCAN+U+SOC single point with band energies (28 atoms, 16 k-points, with a search for the band edges over many further k-points): 44 min on 32 vCPUs (Intel Xeon).", "Together these used 33 vCPU-hours."]}}